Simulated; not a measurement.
{"formula": "Y3CuSiS7", "space_group": "P6_3", "property": "point defect", "of": {"defect": "Si vacancy"}, "method": {"name": "r²SCAN supercell at one k-point, searched from several starting structures in PBEsol, corrected for its size, and set against HSE06's band edges", "program": "VASP 6.6.1, with our DFT code for the band edges and the permittivity, and pydefect 0.10.1 for the correction"}, "notes": ["Charges from +2 to −4 were calculated, in a supercell of 48 atoms whose images lie 9.9 Å apart. There, at one mean-value k-point, away from Γ, VASP relaxed 46 defect structures with PBEsol, and then, with r²SCAN, the best at each charge that the defect held. A relaxation stops, often at its first step in the second functional, once it is predicted to gain under 4 meV more in the first or 8 meV in the second, and that gain is counted. One that runs out of steps may have up to 50 meV left. The size correction (after Kumagai and Oba) uses a static permittivity of 14.5 to 17.0 by axis.", "At a charge of −2 or above, the vacancy's holes can bond the anions around it in many ways. So further starting structures brought those anions together, or moved one towards the empty site. The most promising new structures, if any, were also relaxed in r²SCAN, and count where it finds them clearly lower. A still lower one isn't ruled out.", "The remaining notes are on the crystal's structure and ground state.", "r²SCAN puts Cu's and Ag's filled d levels too high, so such a compound's gap is typically 0.6 to 1.1 eV too narrow, and can close."], "caution": "Some of these results are doubtful; see the notes after them.", "structure": {"cell": {"a": 9.887, "c": 5.704}, "sites": [["Y", "6c", 0.1291, 0.3574, 0], ["Cu", "2a", 0, 0, 0.4558], ["Si", "2b", "1/3", "2/3", 0.5892], ["S", "2b", "1/3", "2/3", 0.2209], ["S", "6c", 0.0941, 0.2565, 0.4713], ["S", "6c", 0.1072, 0.5835, 0.7375]], "relaxed_in": "r²SCAN", "starting_structure": "a calculated one from the Materials Project"}, "values": {"host_band_gap_eV": 2.75, "stable_charges": [2, 1, 0, -2, -4], "further_charges_may_be_stable": true, "transition_levels": [{"charges": "+2/+1", "above_valence_band_eV": 0.9, "below_conduction_band_eV": 1.85}, {"charges": "+1/0", "above_valence_band_eV": 1.01, "below_conduction_band_eV": 1.74}, {"charges": "0/-2", "above_valence_band_eV": 1.33, "below_conduction_band_eV": 1.42}, {"charges": "-2/-4", "above_valence_band_eV": 1.82, "below_conduction_band_eV": 0.93}], "formation_energy_with_fermi_level_at_valence_band_top_eV": {"+2": 0.43, "+1": 1.33, "0": 2.33, "-1": 4.13, "-2": 4.99, "-3": 7.08, "-4": 8.64}, "formation_energy_with_fermi_level_in_mid_gap_eV": 2.24, "growth_for_these_energies": {"favours_the_defect": "most", "chemical_potentials_from_elements_at_0_K_eV": {"Si": -2.62}, "in_equilibrium_with": ["elemental S", "solid Y₂S₃ (structure by analogy)", "solid CuS from the Materials Project"]}, "opposite_growth": {"chemical_potentials_from_elements_at_0_K_eV": {"Si": 0.0}, "in_equilibrium_with": ["elemental Si"], "adds_to_formation_energy_eV": 2.62}, "unpaired_electrons": {"+2": 0, "+1": 1, "0": 0, "-2": 0, "-4": 0}, "capture_of_a_carrier": {"charge_before": -4, "captures": "hole", "zero_phonon_line_eV": 1.56, "relaxation_energy_eV": 0.19, "mean_phonon_energy_meV": 20, "huang_rhys_factor": 9.4, "classical_barrier_to_nonradiative_capture_eV": 2.53, "emission_peak_if_radiative_eV": 1.37, "emission_width_at_300_K_eV": 0.24}}, "ground_state": {"method": "r²SCAN", "program": "our DFT code", "energy_above_hull_meV_per_atom": 0, "magnetic_order": "none"}, "notes_on_the_results": {"notes": ["Aligned by the mean electrostatic potential, HSE06's valence-band top lies 0.52 eV below r²SCAN's, and its conduction-band bottom 0.15 eV above r²SCAN's, whose gap is 2.08 eV with the supercell's settings. Unless it is said below, a deep level stays put while those edges move, so its depth changes by that edge's shift.", "The level (0/−2) takes more than one electron at once (negative U), and there the charge −1 lies 0.47 eV higher. The level (−2/−4) takes more than one electron at once (negative U), and there the charge −3 lies 0.27 eV higher.", "At a charge of −4, its 4 nearest S (at first 2.10 to 2.13 Å away) move about 0.15 Å outwards. At a charge of −2, one S atom nearby moves 1.0 Å, and then has 1 S at 2.11 Å. At a charge of 0, one S atom nearby moves 1.6 Å towards the site, and then has 2 S at 2.08 Å. At a charge of +1, with one unpaired electron and 78% of the atoms' spin on two S, one S atom nearby moves 1.9 Å, into the empty site, and then has 2 S at 2.05 Å. At a charge of +2, one S atom nearby moves 2.0 Å, into the empty site, and then has 3 S at 2.09 Å.", "At a charge of −4 the defect can capture a hole from the valence-band top, which frees 1.56 eV. The atoms then move, by 1.8 amu^½ Å in mass-weighted distance, and give 0.19 eV to phonons, so the emission peaks at 1.37 eV. Of that relaxation, 0.07 eV is the correction for the cell's size, mostly for the ions' polarisation beyond it. The motion and its forces are only those within the cell. By the forces that set off that motion, the phonons' mean energy is 20 meV, and so the Huang–Rhys factor is 9.4. That makes the band 0.14 eV wide at half its height in the cold, and 0.24 eV at 300 K. The two states' parabolas cross 2.5 eV up, which is the classical barrier to capture without light. Any error in HSE06's gap passes into these energies. This capture is at the level (−3/−4), 1.56 eV above the valence-band top and 1.19 eV below the conduction-band bottom. That isn't among the levels above, since the state at a charge of −3 misses being stable by 0.27 eV where it comes nearest. In that state, with one unpaired electron and 38% of the atoms' spin on one S, its 4 nearest S (at first 2.10 to 2.13 Å away) move about 0.15 Å outwards. Stiff modes rule the phonons' mean energy, so the Huang–Rhys factor is a lower bound. In our tests in GaN, this method's emission peaks were 0.15 to 0.9 eV too low.", "With the Fermi level at the conduction-band bottom, Cu on Si's site and a distant vacancy of Cu together cost 1.6 eV less, so there this vacancy may turn into such a pair.", "With the Fermi level less than 0.59 eV below the conduction-band bottom its energy is below zero, so it would form until it had pushed the Fermi level back.", "The size correction reaches 2.8 eV, so the energy at a charge of −3 and −4 is less sure. The charge +1 is stable by only 0.05 eV, which is within this method's error, so it may not be stable at all. At a charge of +2 it has in effect become S on Si's site beside a vacancy of S. No barrier to that change was calculated, so a plain vacancy may persist, with other levels. Only the nearest neighbours are listed, so longer bonds may be left out. HSE06 often makes so wide a gap too narrow, by a few tenths of an eV or, in the widest, by over 2 eV, so levels may lie further from one edge or both than is given, and one just inside the true gap may be missed. The edges' error also passes into the formation energies of charged states, and of those with a shallow or localised carrier."], "on_the_method": {"known_error": "This sort of defect wasn't checked systematically, but donors' levels deeper than 0.1 eV were 0.4 eV from measured ones on average, and anion vacancies' 0.6 eV; formation energies were 0.5 eV off for Schottky and Frenkel pairs, nearly all in halides, and a like calculation of neutral oxygen vacancies was 0.8 eV off."}}, "run_times": {"this_property": ["Our DFT code, r²SCAN single point (24 atoms, 36 k-points): 24 s on 4 vCPUs (Intel Xeon).", "Our DFT code, HSE06 single point with band energies (24 atoms, 36 k-points, bands at 2 k-points): 3.7 min on 16 vCPUs (Intel Xeon).", "Our DFT code, r²SCAN single point with band energies (24 atoms, 45 k-points, bands at 4 k-points): 35 s on 4 vCPUs (Intel Xeon).", "Our DFT code, r²SCAN DFPT Γ-point phonons, permittivity and Born charges with their ground state (24 atoms, 45 k-points, further k-points of its own for the field's response): 1.9 min on 16 vCPUs (AMD EPYC).", "pydefect, finite-size charge corrections, 50 runs: 2 to 6 s each on 4 vCPUs, summing to 2.6 min.", "Its runs, timed or not, include those on the perfect crystal, and any on an element, but not those behind its hull of competing phases."]}}